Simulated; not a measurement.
{"formula": "TiSi2", "space_group": "Fddd", "property": "barrier to an atom's migration", "of": {"atom": "Si", "mechanism": "interstitial", "path": "the easiest"}, "method": {"name": "r²SCAN in a supercell, on paths from nudged elastic bands in the learned potential PET-MAD", "program": "The DFT code, with UPET 0.3.1 and ASE 3.30 for the paths", "known_error": "For self-interstitials in our tests, plain r²SCAN was within 0.06 eV of the measured barrier in four pure metals, and 0.8 eV above it in platinum."}, "notes": ["The barrier is the least energy, above the lowest form of one isolated interstitial, at which the hops that were found join into an endless path. The energy to make the interstitial, its binding to other defects, and zero-point motion are left out.", "The supercell has 48 atoms and repeats every 9.5 Å, with the crystal's lattice held. The interstitial is neutral, since the crystal is a metal.", "The potential's own values, the hops' lengths and the size corrections come from structures that the learned potential PET-MAD relaxed and DFT didn't. The potential was trained on r²SCAN.", "Each energy has its own size correction, for the strain between the defect and its periodic copies, which the potential finds in a cell of 288 atoms.", "Fixed settings of the search for hops, unless a run says otherwise: BFGS relaxes the defect's forms to 0.015 eV/Å or for 150 steps, whichever comes first. A band starts with 5 to 9 images between its ends, and has springs of 1 eV/Å² and the improved tangent. FIRE moves it to 0.3 eV/Å or for 25 steps, and then, with its top image climbing and looser limits for the others, to 0.04 eV/Å or for 80 steps. A band that passes a resting place is split there. A top image that hasn't settled is then moved on its own, by BFGS. A hop is given up if its ends relax to other places, if over 0.12 eV/Å is left on its top image, or if an atom jumps over 2.2 Å between images. In a larger cell BFGS relaxes each form and saddle to 0.01 eV/Å or for 110 steps, with a saddle kept from moving along its band. Any band still running 120 minutes into the search is stopped, and so is any relaxation at 180 minutes.", "Fixed settings of DFT's correction of a hop: it takes up to 10 quasi-Newton steps, which start from the potential's force constants and move no atom over 0.2 Å. They end once the next is predicted to change the energy by under 0.02 eV, or 0.06 after the last that is allowed, and that change is added. A saddle whose first forces reach 0.15 eV/Å (rms) is also tested by a step off it.", "The remaining notes are on the crystal's structure and ground state.", "A real form can lie above another if it is made at high pressure or temperature. DFT can also misrank two forms, as r²SCAN puts rutile above anatase, and hcp Co above bcc."], "caution": "Some of these results are doubtful; see the notes after them.", "values": {"barrier_eV": 0.06, "path_crosses_the_crystal": "along a", "hops_calculated_in_DFT": [{"between": "form A and form A", "atoms_move_by_Å": [1.21, 1.21], "saddle_above_the_lowest_form_eV": 0.06}], "neighbours_of_the_atom_that_moves_farthest": {"at_the_limiting_saddle": "4 Si at 2.25 to 2.51 Å and 4 Ti at 2.45 to 2.64 Å", "nearest_other_atom_there": "Si at 3.11 Å", "nearest_Si_when_it_is_on_its_lattice_site": "5 at 2.52 to 2.79 Å"}, "size_correction_in_the_barrier_eV": -0.01, "by_the_learned_potential_alone": {"barrier_eV": 0.07, "energies_along_the_limiting_hop_without_size_correction_eV": [0.0, 0.06, 0.07, 0.07, 0.09, 0.07, 0.02], "limiting_hop_bows_by_Å": 0.1}}, "structure": {"origin_choice": 2, "cell": {"a": 4.779, "b": 8.24, "c": 8.514}, "sites": [["Ti", "8a", 0.125, 0.125, 0.125], ["Si", "16f", 0.125, 0.4624, 0.125]], "relaxed_in": "r²SCAN", "starting_structure": "a measured one from the Crystallography Open Database"}, "ground_state": {"method": "r²SCAN", "program": "dft", "energy_above_hull_meV_per_atom": 23, "magnetic_order": "none"}, "notes_on_the_results": {"notes": ["As the potential relaxes it, without DFT, the interstitial can rest in several forms. Form A is a pair of Si atoms 2.26 Å apart, in place of one on a site of Si. Form B, which is 0.22 eV higher, is at (0.12, 0.12, 0.49), with 4 Si at 2.18 to 2.23 Å and 4 Ti at 2.56 to 2.65 Å. Form C, which is 0.49 eV higher, is a pair of Si atoms 2.25 Å apart, in place of one on a site of Si.", "On the potential's interstitial and saddle, r²SCAN found forces of 0.11 eV/Å (rms). Relaxing them in r²SCAN moved atoms by up to 0.11 Å. That took 1 step for the interstitial and 1 step for the saddle.", "No barrier is given for all three directions, since what the learned potential takes for a saddle is, in DFT, lower than the place that it leads from, so the true saddle wasn't found.", "In the supercell the potential has 0.09 eV for the saddle that limits its own easiest path, and on the same structures, with no atom moved, a second potential, PET-OMat, has 0.12 eV.", "The search follows a limited number of forms and hops, and can miss a lower path. Of 11 candidate hops, 4 were followed to a saddle.", "The remaining notes are on the crystal's structure and ground state.", "The crystal lies 23 meV per atom above another structure of this formula, one from the Materials Project in space group Cmcm."]}, "run_times": {"this_property": ["The learned potential PET-MAD, relaxations and nudged elastic bands for an interstitial's hops (49 atoms, at least 4 paths, minima and saddles relaxed again with 289 atoms): 3.0 min on 16 vCPUs (Intel Xeon).", "The learned potential PET-MAD, finite-difference Hessian to precondition DFT's steps, 2 runs (49 atoms): 26 to 27 s each on 4 vCPUs (Intel Xeon).", "r²SCAN single point, 4 runs (49 atoms, 105 k-points): 1.7 to 2.5 min each on 16 vCPUs, summing to 8.5 min.", "Together these used 3.1 vCPU-hours."]}}